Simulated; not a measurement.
{"formula": "LiI", "space_group": "Fm-3m", "property": "the electronic and static permittivities, Born charges and optical vibrations at Γ", "method": {"name": "the dielectric response, starting from the crystal as relaxed in BLYP", "program": "our DFT code", "run_in": "BLYP", "as_run": ["Our DFT code calculated the response to a field and the vibrations at Γ by perturbation theory in BLYP, for the relaxed crystal."], "by_quantity": ["birefringence: BLYP, of the electrons alone, at long wavelengths; in size", "refractive index: BLYP, of the electrons alone, at long wavelengths"], "in_general": "Perturbation theory gives the electronic permittivity and, except in most magnets, the Born charges. Where it can't take the ground state's functional, another stands in. Harmonic vibrations give the ions' part. Against measurements, r²SCAN's electronic permittivity was typically 5% off (HSE06's 2%), at worst 31% high or 66% low, and the top frequency 3%. Across 120 crystals, r²SCAN's static permittivity was typically 4% off below 20, and 21% above. Our DFT code gives the electrons' response and force constants. A repeat uses VASP. Our own scripts take slopes where runs give only forces or Berry phases, impose symmetry and sum rules, find the modes, and apply Gonze and Lee's formulas."}, "notes": ["Our DFT code calculated the response to a field and the vibrations at Γ by perturbation theory in BLYP, for the relaxed crystal."], "caution": "Some of these results are doubtful; see the notes after them.", "structure": {"cell": {"a": 6.177}, "sites": [["Li", "4a", 0, 0, 0], ["I", "4b", 0.5, 0.5, 0.5]], "relaxed_in": "BLYP", "starting_structure": "a measured one from the Crystallography Open Database"}, "values": {"electronic_permittivity": 3.79, "static_permittivity": null, "refractive_index": 1.946, "birefringence": 0, "lowest_optical_vibration_at_Γ_in_cm⁻¹": -29, "highest_vibration_at_Γ_without_the_longitudinal_shift_in_cm⁻¹": -29, "highest_vibration_at_Γ_with_the_longitudinal_shift_in_cm⁻¹": 245}, "notes_on_the_results": {"notes": ["Electronic permittivity ε∞, with the ions held: 3.79. Well below the gap and above the vibrations, the mean gives a refractive index of 1.946.", "Born charges in e, as means over directions: Li +1.35, I −1.35.", "The static permittivity is too unsure to count as a result. A polar vibration, at 29i cm⁻¹, is too near zero to tell whether the crystal would distort, since for such a vibration a real frequency under 50 cm⁻¹ can't be told from an imaginary one. From the electrons and the real vibrations alone, the static permittivity would be 3.79.", "Optical vibrations at Γ, without the longitudinal shift, in cm⁻¹: 29i* (×3). Those marked * are infrared-active. With the field that a long polar wave brings, the highest frequency in any direction is 245 cm⁻¹."], "on_the_method": {"caveats": ["The static permittivity is too unsure to count as a result. A polar vibration, at 29i cm⁻¹, is too near zero to tell whether the crystal would distort, since for such a vibration a real frequency under 50 cm⁻¹ can't be told from an imaginary one."]}}, "run_times": {"this_calculation": ["Our DFT code, BLYP DFPT Γ-point phonons, permittivity and Born charges with their ground state (2 atoms, 6×6×6 k-mesh, 6×6×6 k-mesh for the field's response in a reduced basis): 13 s on 4 vCPUs (Intel Xeon)."]}}